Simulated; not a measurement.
{"material": "amorphous Co₅₀Fe₂₁Al₁₇Nb₁₂", "nominal_atomic_percent": {"Al": 17.0, "Co": 50.0, "Fe": 21.0, "Nb": 12.0}, "how_its_cells_were_made": "The learned potential PET-OMat-S 1.0 cooled 4 melts of about 100 atoms (starting temperature 1900 to 2100 K) at 21 to 190 K/ps, with its pressure corrected to DFT's, to 45% of their starting temperature, and then to 300 K in a few ps. VASP, in r²SCAN at one k-point, with collinear spin from a ferromagnetic start, then relaxed each glass's atoms and volume at 0 K. So fast a quench leaves more disorder than a real glass has, and the composition may really crystallise or unmix.", "cell": "Number 2 of 4. One cell's values scatter about the glass's.", "atoms_in_the_cell": {"Al": 17, "Co": 51, "Fe": 21, "Nb": 12}, "structure": {"method": "A learned potential's quench, relaxed in r²SCAN by VASP.", "cubic_cell_side_angstrom": 10.813, "positions_angstrom": {"Al": [[9.4, 3.03, 2.79], [7.1, 10.78, 10.43], [6.76, 1.33, 5.36], [0.54, 7.04, 6.02], [1.56, 2.11, 8.81], [6.33, 9.67, 6.54], [1.71, 0.16, 7.01], [2.62, 4.79, 1.44], [2.73, 3.49, 3.78], [3.28, 8.15, 4.06], [4.26, 7.74, 8.27], [4.18, 10.79, 0.13], [1.09, 0.69, 0.27], [0.36, 9.51, 9.45], [10.64, 4.33, 5.17], [7.91, 3.11, 7.2], [3.12, 2.77, 6.5]], "Co": [[9.24, 2.3, 5.36], [1.25, 8.46, 2.79], [9.44, 5.31, 7.1], [1.82, 8.59, 7.58], [7.1, 3.14, 3.6], [2.96, 2.19, 10.8], [1.51, 9.35, 5.1], [4.37, 1.57, 8.89], [9.0, 5.62, 0.33], [3.47, 3.84, 8.74], [10.43, 7.52, 8.34], [10.45, 9.35, 6.84], [1.5, 4.22, 10.19], [8.32, 9.7, 1.79], [9.67, 6.43, 4.49], [1.3, 2.66, 1.7], [8.7, 5.3, 2.73], [3.08, 7.34, 1.69], [6.36, 5.52, 3.22], [2.63, 8.37, 9.79], [3.47, 6.07, 10.26], [4.88, 3.57, 2.44], [6.9, 5.35, 7.25], [9.24, 8.26, 10.54], [4.63, 2.0, 4.52], [5.51, 2.87, 6.92], [5.23, 10.01, 8.72], [4.46, 3.89, 0.02], [1.18, 4.15, 7.47], [10.16, 0.81, 2.1], [3.78, 5.79, 3.53], [0.03, 4.81, 1.49], [7.99, 1.48, 1.33], [10.1, 3.2, 8.3], [4.52, 0.69, 6.65], [7.97, 2.1, 9.66], [8.34, 6.73, 8.96], [6.5, 7.64, 7.78], [5.65, 1.88, 0.33], [7.15, 9.69, 4.13], [3.11, 6.98, 6.09], [8.21, 4.41, 9.28], [2.14, 9.44, 0.8], [2.61, 10.63, 9.16], [9.5, 0.15, 10.49], [3.69, 9.88, 2.4], [8.52, 10.57, 6.08], [0.68, 2.28, 6.28], [6.69, 8.51, 9.93], [8.52, 0.77, 3.7], [2.24, 4.98, 5.64]], "Fe": [[7.92, 4.9, 5.07], [1.37, 0.01, 2.86], [9.76, 7.32, 2.07], [6.08, 1.14, 2.77], [0.64, 2.15, 3.88], [6.73, 0.93, 8.0], [3.71, 9.36, 6.38], [10.63, 9.49, 1.23], [2.64, 0.78, 4.77], [5.97, 9.77, 1.69], [8.47, 9.34, 8.46], [4.9, 10.26, 4.39], [3.49, 1.5, 2.26], [7.71, 7.46, 3.65], [5.36, 7.83, 2.83], [6.03, 3.37, 9.08], [10.44, 5.34, 9.36], [4.68, 8.16, 0.23], [4.53, 5.37, 7.42], [10.72, 0.34, 5.22], [4.95, 5.82, 1.41]], "Nb": [[9.8, 0.85, 8.07], [10.03, 2.75, 0.0], [7.1, 3.88, 1.02], [1.15, 6.13, 3.44], [5.97, 5.92, 9.7], [7.26, 7.18, 1.13], [0.86, 6.97, 0.34], [5.6, 7.26, 5.41], [1.94, 6.18, 8.36], [8.5, 7.62, 6.3], [9.91, 9.1, 3.98], [5.07, 4.42, 5.08]]}}, "density": {"method": "The volume that VASP's r²SCAN gave after the learned potential's quench.", "known_error": "Against 31 measured amorphous metals it was 3% high on average, and its root-mean-square error in a change was 9%.", "g_per_cm3": 7.56}}